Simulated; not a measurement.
{"formula": "CePt2B", "space_group": "P6_222", "property": "phonon-limited electrical resistivity", "method": {"name": "An attempt at harmonic phonons and their coupling to the electrons by linear response in r²SCAN, without spin–orbit coupling, and then at the Boltzmann equation, whose result our own script scales to the converged plasma energy", "program": "dft", "known_error": "In our tests it gave 0.35 to 1.6 times the measured resistivities of 37 compounds, and typically 0.85 times, but no crystal in those tests has f electrons among its bands."}, "notes": ["The remaining notes are on the crystal's structure and ground state.", "r²SCAN leaves the 4f electron of trivalent Ce at the Fermi level, which can make an insulator a metal. A partly filled 4f shell has several states in r²SCAN, and a calculation can end in one that is up to 0.1 eV per atom above the lowest.", "r²SCAN can give a metal moments that are too large, or that the real one lacks, and can choose the wrong order."], "caution": "Some of these results are doubtful; see the notes after them.", "values": {"resistivity_300K_microohm_cm": null}, "structure": {"cell": {"a": 5.481, "c": 7.972}, "sites": [["Ce", "3c", 0.5, 0, 0], ["Pt", "6i", 0.1533, 0.3066, 0], ["B", "3d", 0.5, 0, 0.5]], "relaxed_in": "r²SCAN", "starting_structure": "a measured one from the Crystallography Open Database"}, "ground_state": {"method": "r²SCAN", "program": "dft", "energy_above_hull_meV_per_atom": 0, "magnetic_order": "ferromagnetic", "kind_of_order_is_decided_in_this_method": false}, "notes_on_the_results": {"notes": ["No value is given. The ground state has moments, which a run in PBEsol didn't keep, and this calculation is of the crystal without them.", "The run for the linear response has 4.9 times as many states at the Fermi level as the ground state's, so its coupling could be that of another state. Relaxed again, its volume is 1.6% smaller. The run's numbers follow all the same. They may be far off.", "The DFT code relaxed the crystal again in r²SCAN, where its volume is 1.6% smaller. Linear response gave its harmonic phonons and their coupling to the electrons, on a mesh that stands for a supercell 16 Å wide. The electrons' smearing of 0.4 eV, with which the phonons were calculated, can hide a weak charge-density wave. For the sums over the Fermi surface, the phonons and their coupling were interpolated onto a much denser mesh.", "By the Boltzmann equation, phonons give a perfect crystal 103 μΩ cm at 300 K, as the inverse of its mean conductivity. It is 120 in the plane of a and b, and 79.9 along c.", "Carriers, in r²SCAN: a plasma energy of 2.15 eV, 1.75 states per eV per atom at the Fermi level, and a root mean square speed of 0.13 × 10⁶ m/s. The plasma energy is a root mean square over directions. It is 1.84 in the plane of a and b, and 2.65 along c.", "Scattering: λ = 0.37, and λ_tr = 0.46 with each collision counted by how much it turns the current. Half of λ_tr comes from phonons under 9.6 meV. The lifetime, by Drude's formula, is 10.3 fs.", "In μΩ cm, the resistivity is 1207 λ_tr over the square of the plasma energy in eV, times 0.96 for how fully 300 K excites the phonons, and times 0.89 for the rest: the current favours the states that scatter least, and the bands change within kT of the Fermi level. With only the temperature and the phonons' excitation changed, as in Ziman's formula, it rises by 0.357% per K at 300 K, and falls to 20.9 μΩ cm at 77 K, where that formula errs high. Half of the resistivity at 77 K comes from phonons under 8.4 meV.", "The mean free path, weighted by the current, is 2.20 nm. That is so short that a real crystal's resistivity would begin to saturate, below this value. A square wire 8 nm wide along c, the best of three directions at right angles, would have 91.0 μΩ cm, if its walls scatter every electron diffusely. Wires in other directions may differ: in our two tests on cubic metals, they gave up to 7% more in NiAl, and about twice as much in ReO₃.", "By Drude's formula, the resistivity is scaled from the plasma energy on the Fermi surface's mesh to the converged one. The mean free path isn't scaled, and its change with the mesh isn't given. With an eighth of the points on the mesh for the Fermi surface, the resistivity comes out within 1%, and the wire's differs by under 1%. The full mesh's density of states is within 3% of the converged one. The phonons' own mesh wasn't refined. At q = (0.5, 0, 0) and q = (0.5, 0, 0.5) in the reciprocal axes of the cell that is given, where a distortion would double the primitive cell, the phonons are merely interpolated, so an instability there could be missed.", "Spin fluctuations are left out, and if they are strong here they would add to the resistivity. r²SCAN treats the f electrons of Ce as ordinary band electrons, which is wrong where they are nearly localised. Their repulsion, which is left out, makes them heavier and scatters the carriers, so the real resistivity may be several times higher. Spin–orbit coupling is left out, which may matter with Ce and Pt.", "The remaining notes are on the crystal's structure and ground state.", "The magnetic order is undecided, since the lowest states are too close to rank with confidence.", "The magnetic order is in doubt, since the runs that ranked the orders may have filled the orbitals differently.", "Spin–orbit coupling takes the ground state's density of states at the Fermi level from 0.36 to 0.04 per eV per atom."]}, "run_times": {"this_property": ["r²SCAN single point, 2 runs (12 atoms): 9 s (75 k-points) and 35 s (567 k-points) on 4 vCPUs (Intel Xeon).", "r²SCAN relaxation (12 atoms, 245 k-points, 7 steps): 8 s on 16 vCPUs (AMD EPYC).", "r²SCAN DFPT electron–phonon coupling with its ground state, Boltzmann resistivity and Eliashberg equations (12 atoms, 144 k-points, 18-point q-mesh, 3,888-point fine k- and q-mesh): 93 min on 60 vCPUs (Intel Xeon).", "Together these used 93 vCPU-hours."]}}